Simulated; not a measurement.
{"what": "The passage of one V atom through monolayer 1H-MoSe₂ with O in place of one Se of the upper face.", "series": ["Metals through monolayer 1H-MoSe₂ with O in place of one Se of the upper face (the metal changes)", "V through openings in monolayer 1H-MoSe₂ (the opening changes)", "V through sheets with O in place of one chalcogen of the upper face (the sheet changes)"], "method": "Plane-wave PAW DFT in our DFT code, with a smooth cutoff about 540 eV, Gaussian smearing of 0.01 eV, a dipole correction and a search for lower electronic states at each minimum and top. Structures, and every value that names no other method, are from r²SCAN+rVV10 on Γ alone, at its own lattice constant. The values of HSE06+rVV10, rev-vdW-DF2, RPBE are single points at those structures, and not their own minima or saddles. HSE06's rVV10 has our DFT code's own fitted damping. RPBE has no dispersion. Each value under energies includes the change that r²SCAN+rVV10 gave on a Γ-centred 3×3 k-mesh. The periodic cell is neutral, with one guest, and the sheet free-standing, with no substrate, metal film or field. Energies are static, with no zero-point or thermal terms, and with collinear spin and no spin–orbit coupling.", "search": "The learned potential PET-MAD-S 1.6 proposed the structures: it dropped the atom on up to ten spots of each face (or of one, where they're alike) and put it at 16 random places in the sheet, all within 2.5 Å of the defect's middle, and relaxed 14 ways through, of which 2 had their minima relaxed in DFT. The minima and tops given here were then relaxed in r²SCAN+rVV10, with every atom free and the cell fixed, the tops by a climbing elastic band. The atom was also dropped into the widest channel in r²SCAN+rVV10 itself. The path is the lowest over all those hops, which may be joined through copies by symmetry. Hops that looked far lower than the highest weren't climbed. No path was tried on which the atom stays behind in place of one of the sheet's, so a lower route may exist.", "lab_check": "The barriers are unchecked, as we found no measured one for a metal's passage through a known opening. Against related measurements, mostly on supported sheets or bulk crystals, r²SCAN+rVV10 missed two of our marks. Taking a top under the free atom's energy plus 0.3 eV as passable, it gave 4 of 5 reported outcomes (3 of them inferred with DFT's help), but not the only one that was blocked, Au at bilayer silica. For K on graphene it gave a binding 46% (0.46 eV) stronger, and a height just over 7% lower, than those on graphite, against marks of 25% and 7%. It met our marks on 6 bond lengths in graphene's holes (1.2% off on average; 4 are EXAFS fits of N-doped carbon powders) and on adatoms' sites and magnetism (5 of 6 right, but not Co's site).", "known_errors": "The search can miss a lower path or minimum. A second one, with other random starts and twice the effort, moved 5 of 58 random cases' barriers by over 0.1 eV: one down by 0.4 eV (53%), and four up by 8 to 14%. Another learned potential led DFT to a barrier over 0.1 eV lower in 2 of 27 (by 4 to 5%), and to such a deeper minimum in 1 of 28 (by 7% of its binding). Cells about twice as large moved 10 barriers by 0.05 eV on average (1.5% of their mean, but 45% of the smallest), and their binding energies by up to 7%, though the cases that depend most on the k-mesh weren't among them. In 4 cases VASP, on the same structures, differed by up to 0.02 eV in the barrier (at most 8%) and up to 0.13 eV in the binding energy (29% of that one).", "definitions": "A minimum counts if the guest has pulled none of the sheet's atoms from its place and lies within 3.3 Å of the defect's axis, or else only where no other was found. A landing is the lowest such one that an atom dropped from that side relaxed into, which can lie within the sheet, or at which the proposed paths stopped at over 2.2 Å from the middle on that side, if the way from there has the same top. A barrier is the path's top over that landing, so it leaves out the energy to get away again afterwards. The binding energy is the free atom's and the empty sheet's, less that of the deepest minimum that counts, which needn't lie on the path. A height is over the sheet's middle plane, as that lies about the atom. The solid metal is bcc V.", "empty_sheet": {"cell": "Mo27Se53O1", "unstrained_lattice_constant_A": 3.304, "faces_are_alike": false, "widest_straight_channel_radius_to_the_nuclei_A": 1.83, "cell_moment_muB": {"r²SCAN+rVV10": 0.0, "HSE06+rVV10": 0.0, "rev-vdW-DF2": 0.0, "RPBE": 0.0}, "highest_filled_and_lowest_empty_level_from_the_upper_vacuum_eV": {"r²SCAN+rVV10": [-5.63, -4.09], "HSE06+rVV10": [-5.86, -3.95]}, "about": "This is the lowest form that was found from starts near the plain cut. One whose atoms have hopped to other sites could be lower.", "largest_move_as_the_opening_relaxed_A": 0.25}, "free_atom_moment_muB": {"r²SCAN+rVV10": 5.0, "HSE06+rVV10": 5.0, "rev-vdW-DF2": 5.0, "RPBE": 5.0}, "outcome": "A trap lies on the path, out of which the atom has to climb about 2.7 eV in r²SCAN+rVV10, more than the barrier from above. In r²SCAN+rVV10 the cell's moment is 5 μB at the upper landing and 1 at the top, so the barrier assumes that the spin changes freely on the way.", "energies": {"barrier_from_above_eV": {"HSE06+rVV10": 2.25, "rev-vdW-DF2": 1.42, "RPBE": 1.6}, "barrier_from_below_eV": {"HSE06+rVV10": 1.71, "rev-vdW-DF2": 1.06, "RPBE": 1.34}, "binding_energy_eV": {"r²SCAN+rVV10": 2.62, "HSE06+rVV10": 2.43, "rev-vdW-DF2": 2.87, "RPBE": 2.09}, "top_over_the_free_atom_eV": {"HSE06+rVV10": 0.09, "rev-vdW-DF2": -1.12, "RPBE": -0.25}, "top_over_the_deepest_minimum_eV": {"HSE06+rVV10": 2.52, "rev-vdW-DF2": 1.75, "RPBE": 1.84}, "deepest_minimum_over_the_solid_metal_eV": {"r²SCAN+rVV10": 2.29}, "deepest_minimum_over_an_adatom_on_the_perfect_sheet_eV": {"r²SCAN+rVV10": -0.64, "HSE06+rVV10": -0.83, "rev-vdW-DF2": -0.71, "RPBE": -0.54}, "top_over_an_adatom_on_the_perfect_sheet_eV": {"HSE06+rVV10": 1.69, "rev-vdW-DF2": 1.04, "RPBE": 1.3}}, "landing_from_above": {"height_A": 2.7, "nearest_neighbours_A": {"O": [1.95], "Se": [2.57, 2.57], "Mo": [2.84]}, "guest_hirshfeld_moment_muB": 3.33, "guest_bader_charge_e": 0.94, "largest_move_of_a_sheet_atom_A": 0.09, "cell_moment_muB": {"r²SCAN+rVV10": 5.0, "HSE06+rVV10": 5.0, "rev-vdW-DF2": 5.0, "RPBE": 5.0}, "highest_filled_and_lowest_empty_level_from_the_upper_vacuum_eV": {"r²SCAN+rVV10": [-4.22, -3.94], "HSE06+rVV10": [-4.34, -3.8]}}, "landing_from_below": {"height_A": -2.97, "nearest_neighbours_A": {"Se": [2.41, 2.41, 2.41], "Mo": [2.95]}, "guest_hirshfeld_moment_muB": 3.22, "guest_bader_charge_e": 0.94, "largest_move_of_a_sheet_atom_A": 0.2, "cell_moment_muB": {"r²SCAN+rVV10": 5.0, "HSE06+rVV10": 5.0, "rev-vdW-DF2": 5.0, "RPBE": 5.0}, "highest_filled_and_lowest_empty_level_from_the_upper_vacuum_eV": {"r²SCAN+rVV10": [-4.73, -4.11], "HSE06+rVV10": [-4.81, -3.98]}}, "deepest_minimum": {"height_A": 2.05, "nearest_neighbours_A": {"O": [1.77], "Mo": [2.5], "Se": [2.52, 2.52]}, "guest_hirshfeld_moment_muB": 2.2, "guest_bader_charge_e": 1.18, "sheet_bonds_opened": ["Mo–O from 2.06 to 3.13 Å"], "largest_move_of_a_sheet_atom_A": 0.69, "cell_moment_muB": {"r²SCAN+rVV10": 3.0, "HSE06+rVV10": 3.0, "rev-vdW-DF2": 3.0, "RPBE": 3.0}, "highest_filled_and_lowest_empty_level_from_the_upper_vacuum_eV": {"r²SCAN+rVV10": [-4.5, -4.01], "HSE06+rVV10": [-4.68, -3.78]}}, "top_of_the_path": {"nearest_neighbours_A": {"O": [2.03], "Mo": [2.05, 2.59, 3.02, 3.08], "Se": [2.31, 2.4]}, "guest_hirshfeld_moment_muB": 0.79, "guest_bader_charge_e": 1.08, "sheet_bonds_opened": ["Mo–Se from 2.54 to 3.97 Å", "Mo–Se from 2.52 to 3.24 Å"], "largest_move_of_a_sheet_atom_A": 0.86, "cell_moment_muB": {"r²SCAN+rVV10": 1.0, "HSE06+rVV10": 1.0, "rev-vdW-DF2": 1.0, "RPBE": 1.0}, "highest_filled_and_lowest_empty_level_from_the_upper_vacuum_eV": {"r²SCAN+rVV10": [-5.22], "HSE06+rVV10": [-5.66, -4.27]}, "energy_of_bending_the_sheet_alone_eV": 4.97}, "lower_minimum_with_an_atom_of_the_sheet_out_of_its_place": {"under_the_deepest_that_counts_eV": 0.51, "height_A": 1.55, "from_the_axis_A": 0.79, "nearest_neighbours_A": {"O": [1.65], "Mo": [2.52, 2.52, 2.99], "Se": [2.63, 2.63]}, "sheet_bonds_opened": ["Mo–O from 2.06 to 3.43 Å", "Mo–O from 2.06 to 3.43 Å"]}, "path": {"about": "From above to below, in r²SCAN+rVV10, without the finer mesh. Energies count from the landing from above, and the images' include the smearing's entropy.", "steps": [{"minimum_eV": 0.0, "height_A": 2.7, "nearest_neighbours_A": {"O": [1.95], "Se": [2.57, 2.57], "Mo": [2.84]}}, {"hop": "climbed", "top_eV": 0.04, "images_height_A": [2.7, 2.67, 2.61, 2.65, 2.7], "images_eV": [0.0, 0.02, 0.04, 0.04, 0.04], "images_cell_moment_muB": [5.0, 5.0, 5.0, 5.0, 5.0]}, {"minimum_eV": 0.04, "height_A": 2.7, "nearest_neighbours_A": {"O": [1.96], "Se": [2.56, 2.56], "Mo": [3.15, 3.15]}}, {"hop": "not climbed, as it looked far lower than the highest"}, {"minimum_eV": -0.17, "height_A": 2.05, "nearest_neighbours_A": {"O": [1.77], "Mo": [2.5], "Se": [2.52, 2.52]}}, {"hop": "climbed", "top_eV": 1.1, "images_height_A": [2.05, 2.11, 1.54, 1.38, 0.8, 0.05, 0.01, -0.03], "images_eV": [-0.17, 0.17, -0.68, 0.17, 0.63, 0.38, 1.1, 0.51], "images_cell_moment_muB": [3.0, 3.0, 1.0, 1.0, 1.0, 1.0, 1.0, 1.0], "its_dips_relaxed": [{"minimum_eV": -0.68, "height_A": 1.55, "nearest_neighbours_A": {"O": [1.65], "Mo": [2.52, 2.52, 2.99], "Se": [2.63, 2.63]}}, {"minimum_eV": 0.37, "height_A": 0.03, "nearest_neighbours_A": {"O": [2.02], "Mo": [2.33, 2.33, 2.41], "Se": [2.48, 2.48, 2.54, 2.55, 2.55]}}]}, {"minimum_eV": 0.51, "height_A": -0.03, "nearest_neighbours_A": {"O": [1.94], "Mo": [2.4, 2.56, 2.68], "Se": [2.45, 2.54, 2.61, 2.69, 2.7]}}, {"hop": "climbed", "top_eV": 1.48, "images_height_A": [-0.03, 0.02, 0.06, -0.03, -0.71, -1.04], "images_eV": [0.51, 0.42, 1.28, 0.42, 1.48, 0.49], "images_cell_moment_muB": [1.0, 1.0, 1.0, 1.0, 1.0, 1.0], "its_dips_relaxed": [{"minimum_eV": 0.37, "height_A": 0.03, "nearest_neighbours_A": {"O": [2.01], "Mo": [2.33, 2.33, 2.41], "Se": [2.48, 2.48, 2.54, 2.55, 2.55]}}, {"minimum_eV": 0.37, "height_A": 0.03, "nearest_neighbours_A": {"O": [2.02], "Mo": [2.33, 2.33, 2.41], "Se": [2.48, 2.48, 2.54, 2.55, 2.55]}}]}, {"minimum_eV": 0.49, "height_A": -1.04, "nearest_neighbours_A": {"O": [1.96], "Se": [2.23, 2.54, 2.54], "Mo": [2.4, 2.4, 2.93, 3.2]}}, {"hop": "climbed", "top_eV": 1.97, "images_height_A": [-1.04, -0.92, -0.77, -0.87, -1.08, -1.62], "images_eV": [0.49, 1.97, 1.03, 1.15, 1.22, 0.8], "images_cell_moment_muB": [1.0, 1.0, 1.0, 1.0, 1.0, 1.0], "its_dips_relaxed": [{"minimum_eV": 0.78, "height_A": -0.64, "nearest_neighbours_A": {"O": [2.07], "Mo": [2.29, 2.73, 2.87, 3.07], "Se": [2.35, 2.41, 2.54, 2.64]}}]}, {"minimum_eV": 0.8, "height_A": -1.62, "nearest_neighbours_A": {"Mo": [2.24, 2.94, 3.0], "Se": [2.33, 2.34, 2.53, 2.72]}}, {"hop": "climbed", "top_eV": 1.31, "images_height_A": [-1.62, -1.78, -2.22, -2.76, -2.97], "images_eV": [0.8, 0.99, 1.31, 0.9, 0.46], "images_cell_moment_muB": [1.0, 1.0, 1.0, 5.0, 5.0]}, {"minimum_eV": 0.46, "height_A": -2.97, "nearest_neighbours_A": {"Se": [2.41, 2.41, 2.41], "Mo": [2.95]}}], "crosses_this_far_from_the_axis_A": 1.6, "higher_paths_tops_eV": [2.2]}, "structures": {"about": "Cartesian positions in Å, from r²SCAN+rVV10, of the guest and of 24 of the sheet's atoms about its way.", "cell": [[14.866, 8.583, 0.0], [-14.866, 8.583, 0.0], [0.0, 0.0, 17.0]], "empty": ["Mo 3.28 -1.89 -0.03", "Mo 1.55 0.89 -0.09", "Se 3.20 0.01 1.62", "Se 3.30 0.01 -1.68", "Mo -1.55 0.89 -0.10", "O 0.00 0.00 0.93", "Se 0.00 0.00 -1.90", "Se -1.61 2.77 1.62", "Se -1.66 2.85 -1.68", "Mo 0.00 3.79 -0.03", "Se 1.61 2.77 1.62", "Se 1.66 2.85 -1.68", "Mo -1.63 -4.75 0.00", "Mo -3.28 -1.90 -0.03", "Se -1.59 -2.78 1.62", "Se -1.64 -2.86 -1.68", "Mo 1.63 -4.75 0.00", "Mo 0.00 -1.78 -0.10", "Se 1.59 -2.78 1.62", "Se 1.64 -2.86 -1.68", "Se -4.92 -2.84 1.66", "Mo -4.93 0.96 0.00", "Se -3.20 0.01 1.62", "Se -3.30 0.01 -1.68"], "landing_from_above": ["V 0.00 -1.03 2.62", "Mo 3.29 -1.89 -0.01", "Mo 1.58 0.92 -0.09", "Se 3.21 0.01 1.64", "Se 3.30 0.01 -1.69", "Mo -1.58 0.92 -0.09", "O 0.00 0.04 0.99", "Se 0.00 0.00 -1.86", "Se -1.61 2.79 1.62", "Se -1.67 2.86 -1.69", "Mo 0.00 3.79 -0.04", "Se 1.61 2.79 1.62", "Se 1.67 2.86 -1.69", "Mo -1.65 -4.77 0.00", "Mo -3.29 -1.89 -0.01", "Se -1.64 -2.79 1.70", "Se -1.65 -2.87 -1.67", "Mo 1.65 -4.77 0.00", "Mo 0.00 -1.82 -0.11", "Se 1.64 -2.79 1.70", "Se 1.65 -2.87 -1.67", "Se -4.94 -2.85 1.66", "Mo -4.93 0.96 0.00", "Se -3.21 0.01 1.64", "Se -3.30 0.01 -1.69"], "landing_from_below": ["V 0.00 -1.99 -3.14", "Mo 3.31 -1.88 -0.05", "Mo 1.56 0.90 -0.12", "Se 3.20 0.01 1.61", "Se 3.32 0.03 -1.70", "Mo -1.56 0.90 -0.12", "O 0.00 -0.01 0.85", "Se 0.00 0.15 -2.04", "Se -1.61 2.76 1.62", "Se -1.68 2.88 -1.68", "Mo 0.00 3.79 -0.02", "Se 1.61 2.76 1.62", "Se 1.68 2.88 -1.68", "Mo -1.63 -4.78 -0.01", "Mo -3.31 -1.88 -0.05", "Se -1.57 -2.76 1.54", "Se -1.75 -2.93 -1.78", "Mo 1.63 -4.78 -0.01", "Mo 0.00 -1.77 -0.20", "Se 1.57 -2.76 1.54", "Se 1.75 -2.93 -1.78", "Se -4.91 -2.83 1.66", "Mo -4.94 0.96 0.01", "Se -3.20 0.01 1.61", "Se -3.32 0.03 -1.70"], "deepest_minimum": ["V 0.00 -1.07 2.06", "Mo 3.30 -1.91 0.01", "Mo 1.59 1.00 0.02", "Se 3.22 0.01 1.68", "Se 3.26 0.02 -1.62", "Mo -1.59 1.00 0.03", "O 0.00 0.56 1.34", "Se 0.00 -0.09 -1.62", "Se -1.64 2.91 1.66", "Se -1.66 2.85 -1.66", "Mo 0.00 3.83 -0.02", "Se 1.64 2.91 1.66", "Se 1.66 2.85 -1.66", "Mo -1.70 -4.79 -0.05", "Mo -3.30 -1.91 0.01", "Se -1.69 -2.90 1.68", "Se -1.76 -2.92 -1.75", "Mo 1.70 -4.79 -0.05", "Mo 0.00 -2.18 -0.17", "Se 1.69 -2.90 1.68", "Se 1.76 -2.92 -1.75", "Se -4.96 -2.87 1.66", "Mo -4.93 0.95 0.03", "Se -3.22 0.01 1.68", "Se -3.26 0.02 -1.62"], "top_of_the_path": ["V -0.63 -1.11 -1.13", "Mo 3.36 -1.98 0.07", "Mo 1.50 0.94 -0.26", "Se 3.09 0.02 1.57", "Se 3.31 -0.06 -1.68", "Mo -1.69 1.11 -0.32", "O -0.17 0.01 0.50", "Se 0.08 0.60 -2.51", "Se -1.65 2.81 1.53", "Se -1.74 3.07 -1.83", "Mo -0.03 3.83 -0.10", "Se 1.55 2.73 1.54", "Se 1.72 2.96 -1.74", "Mo -1.63 -4.78 0.05", "Mo -3.37 -1.89 -0.13", "Se -1.67 -2.80 1.64", "Se -1.88 -3.02 -1.84", "Mo 1.72 -4.83 0.13", "Mo 0.37 -2.17 0.32", "Se 1.96 -3.00 1.98", "Se 1.75 -2.96 -1.57", "Se -4.92 -2.81 1.64", "Mo -4.96 0.98 -0.07", "Se -3.19 0.06 1.47", "Se -3.40 0.04 -1.83"]}, "run_times": ["relaxation with r²SCAN+rVV10 in our DFT code (3 atoms): 7 s on 8 vCPUs (AMD EPYC).", "starting structures, relaxed by the learned potential PET-MAD-S 1.6 (81 atoms): 52 s on 4 vCPUs (AMD EPYC).", "r²SCAN+rVV10 relaxations in our DFT code, with searches for lower electronic states, 25 runs (81 to 82 atoms): 172 to 5,281 s each on 16 vCPUs (AMD EPYC, AMD EPYC 9755, Intel Xeon).", "a search for resting places and paths, by the learned potential PET-MAD-S 1.6 (82 atoms): 1,277 s on 8 vCPUs (Intel Xeon).", "r²SCAN+rVV10 climbing elastic band in our DFT code, with a search for lower electronic states at its top, 7 runs (82 atoms): 1,424 to 5,681 s each on 16 vCPUs (AMD EPYC, Intel Xeon).", "single points in our DFT code, with searches for lower electronic states, by r²SCAN+rVV10, rev-vdW-DF2, RPBE, 6 runs (1 to 82 atoms): 98 to 2,909 s each on 16 vCPUs (AMD EPYC, Intel Xeon).", "HSE06+rVV10 single point in our DFT code, started from r²SCAN+rVV10's, with searches for lower electronic states, 4 runs (82 atoms): 54 to 146 s each on one H100.", "single points in our DFT code, with searches for lower electronic states, by r²SCAN+rVV10 (81 atoms): 617 s on 16 vCPUs (AMD EPYC 9755).", "HSE06+rVV10 single point in our DFT code, started from r²SCAN+rVV10's, with searches for lower electronic states, 2 runs (1 to 81 atoms): 18 to 54 s each on one H200.", "r²SCAN+rVV10 relaxation of the solid metal in our DFT code (1 atoms): 16 s on 8 vCPUs (AMD EPYC)."]}